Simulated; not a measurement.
{"subject": "Diffusion of one Cl adatom on bare β-Mo₂N(001)", "series": ["Adatoms on bare β-Mo₂N(001), in which the adatom changes", "Cl adatoms on bare faces of compounds and semiconductors, in which the substrate changes"], "substrate": "The cell has Mo₆₄N₃₂ and one adatom, in 12.01 × 12.01 Å at 90°, and is 21.9 Å high. The slab was cut from the bulk crystal, with 4 atomic layers. The lowest 2 are held at the bulk's places. The best arrangements from annealing with the learned potential PET-MAD-S were at most 0.01 eV lower in DFT. Its lattice constants are r²SCAN+rVV10's. In r²SCAN+rVV10 this slab is slightly lower with weak magnetic moments, which may be an artefact of the functional. The clean slab was relaxed in each semilocal method, also from one random shake, which found nothing lower by over 0.02 eV.", "method": {"rev-vdW-DF2": "Plane-wave PAW in the DFT code, with a cutoff of 510 eV (the middle of a smooth one), 3 × 3 k-points centred on Γ, Gaussian smearing of 0.15 eV extrapolated to zero, and a dipole correction. Sites and saddles were run without spin, unless a test of each found a lower magnetic state. Each site and saddle is converged to 0.03 eV/Å on DFT's own forces, and each saddle's DFT curvature along its path is negative or nearly zero, unless a doubt says otherwise. Forces had an SCF tolerance of 1e-6 eV an atom, which is looser than the default. Each energy had the default, and the program's search for lower electronic states. In a magnetic slab that search keeps the order of the slab's moments.", "r²SCAN+rVV10": "Converged in the same way in the same cell, with a cutoff of 510 eV. Its points began at rev-vdW-DF2's, and it had no search of its own for other sites or paths.", "RPBE": "Converged in the same way in the same cell, with a cutoff of 510 eV. Its points began at rev-vdW-DF2's, and it had no search of its own for other sites or paths.", "search": "The learned potential PET-MAD-S v1.6.0 and then PET-OMat-S v1.0.0, corrected to this case's 33 rev-vdW-DF2 points, proposed the structures. From 9 unlike places it found 3 sites and traced 6 paths between sites. Exchange with the surface's atoms isn't covered. Every energy here is DFT's, but which sites a saddle joins, and the stability of each point in other directions, rest on that corrected potential.", "left_out": "The energies have no zero-point or thermal part, and no spin–orbit coupling. The cell is neutral, and the surface has no defects but those named."}, "known_errors": ["Against 87 measured barriers on flat faces, mostly of metals, r²SCAN+rVV10's median error is 26% (0.08 eV), more often too high than too low, which misses our mark of 20%. Between cases that share an adatom or a substrate and differ by over 0.1 eV, it has the right order in 169 of 186 pairs, with a mean error of 47% of the mean difference. The measurements have errors too, and those of different laboratories sometimes differ severalfold. Only 9 of them aren't on metals (Ge(001), Si(001), TiO2(110), graphene), and there the median error is 31% (0.09 eV), or 26% in PBEsol.", "Against 26 measured adsorption energies of metal atoms, nearly all on metals, r²SCAN+rVV10's median error is 26% (0.53 eV; always guessing the measured median gives 15%), and it binds too strongly in 21. That misses our mark of 10%.", "A harder search from other starts, begun on another potential, was made for 19 random cases of this sort (4 slower ones, on the less symmetric faces above all, had not ended, and may do worse). It changed 1 of 18 barriers by over 0.03 eV (+0.12 eV), and 3 more had a value in only one of the searches. Rearranged structures are only met by chance, and it met one over 0.1 eV below the usual search's lowest in 4 of those cases. In one its lowest site was 0.1 eV (3%) lower.", "Thicker or wider slabs of this sort weren't tried with an adatom."], "meanings": "An adsorption energy is from the clean slab and the free atom, and is negative where the atom binds. A barrier for hopping is the highest saddle on the lowest route that was found from the adatom's lowest site to a copy of it, less that site's energy. A structure counts as rearranged, and not as a site, if an atom of the slab has left its place, or if the adatom lies over 2 Å below where it would touch the slab from above (by covalent radii).", "doubts": ["Some of these results are doubtful; see the notes after them."], "energies_eV": {"barrier for hopping, in the easiest direction": {"rev-vdW-DF2": 0.233, "r²SCAN+rVV10": 0.209, "RPBE": 0.078}, "barrier for hopping, in any other direction": {"rev-vdW-DF2": 0.294, "r²SCAN+rVV10": 0.258, "RPBE": 0.139}, "adsorption energy": {"rev-vdW-DF2": -4.147, "r²SCAN+rVV10": -4.313, "RPBE": -3.571}}, "agreement_between_methods": ["The barrier for hopping spans 0.155 eV among these 3 methods, or 89% of their mean size.", "The adsorption energy spans 0.742 eV among these 3 methods, or 19% of their mean size.", "They agree on the sign of each energy that more than one of them gives."], "rates_per_second": {"about": "At 25, 100, 250 and 400 °C, for crossing one copy of that saddle from the site that its barrier counts from, by transition-state theory with no tunnelling or recrossing. Every method takes rev-vdW-DF2's prefactors, which treat the adatom alone, on a held slab, as a quantum harmonic oscillator. The prefactors haven't been checked against measurements, and an error of 0.1 eV in a barrier changes a rate 49-fold at 25 °C and 5.6-fold at 400 °C.", "hopping, in the easiest direction": {"prefactor": "1.8e12, 1.8e12, 1.8e12, 1.8e12 (from vibrations of 2.3, 3.1 and 6.6 THz at the site, and 3.0 and 8.4 THz across the saddle)", "note": "The barrier is under 3 kT from 100 °C in RPBE. The motion is then no longer by separate hops, and the rate is only a scale.", "rev-vdW-DF2": "2.1e8, 1.3e9, 1.0e10, 3.3e10", "r²SCAN+rVV10": "5.2e8, 2.7e9, 1.8e10, 4.9e10", "RPBE": "8.6e10, 1.6e11, 3.2e11, 4.7e11", "fastest_over_slowest": "4.2e2, 1.2e2, 31, 14"}, "hopping, in any other direction": {"prefactor": "1.7e12, 1.7e12, 1.8e12, 1.8e12 (from vibrations of 2.3, 3.1 and 6.6 THz at the site, and 3.3 and 8.0 THz across the saddle)", "note": "The barrier is under 3 kT from 400 °C in RPBE. The motion is then no longer by separate hops, and the rate is only a scale.", "rev-vdW-DF2": "1.9e7, 1.9e8, 2.6e9, 1.1e10", "r²SCAN+rVV10": "7.6e7, 5.7e8, 5.7e9, 2.1e10", "RPBE": "7.8e9, 2.3e10, 8.0e10, 1.6e11", "fastest_over_slowest": "4.2e2, 1.2e2, 31, 14"}}, "routes_in_rev-vdW-DF2": {"barrier for hopping, in the easiest direction": "On the corrected potential the route has 4 moves, of 0.5, 0.4, 2.0 and 1.7 Å, and advances by (3.0, -3.0) Å.", "barrier for hopping, in any other direction": "On the corrected potential the route has 2 moves, of 3.3 and 0.9 Å, and advances by (3.0, 3.0) Å."}, "sites_and_saddles_in_rev-vdW-DF2": {"lowest site": {"nearest_neighbours_A": "1 Mo at 2.56, 1 Mo at 2.61", "height_over_the_clean_slab's_outermost_atom_A": 1.68, "most_displaced_atom_of_the_slab": "N, by 0.13 Å", "adatom's_Bader_charge_e": -0.61, "adatom's_Hirshfeld_moment_muB": 0.0, "change_in_the_work_function_eV": 0.16, "atoms_around_the_adatom_A": "Cl 0.00 0.00 0.00; Mo 1.47 -0.80 -1.94; Mo -1.40 -0.83 -2.03; N 0.04 -2.44 -1.79; Mo -1.48 2.13 -1.98; Mo 1.54 2.14 -2.08; N -2.99 0.63 -1.71; N 3.06 0.64 -1.71; Mo 0.03 0.63 -3.77; N 0.04 3.64 -1.70"}, "saddle of the hop in the easiest direction": {"energy_over_the_lowest_site_eV": 0.233, "nearest_neighbours_A": "1 Mo at 2.37", "height_over_the_clean_slab's_outermost_atom_A": 2.16, "most_displaced_atom_of_the_slab": "N, by 0.11 Å", "adatom's_Bader_charge_e": -0.6, "adatom's_Hirshfeld_moment_muB": 0.0, "change_in_the_work_function_eV": 0.37, "adatom's_rough_share_of_the_motion_along_the_path": 0.99, "atoms_around_the_adatom_A": "Cl 0.00 0.00 0.00; Mo 0.00 0.00 -2.37; N -1.53 -1.52 -2.26; N 1.52 1.53 -2.26; Mo 3.02 0.02 -2.54; Mo -0.02 -3.02 -2.54; Mo 0.01 3.02 -2.54; Mo -3.03 -0.01 -2.54"}, "saddle of the hop in another direction": {"energy_over_the_lowest_site_eV": 0.294, "nearest_neighbours_A": "1 Mo at 2.39", "height_over_the_clean_slab's_outermost_atom_A": 2.1, "most_displaced_atom_of_the_slab": "Mo, by 0.09 Å", "adatom's_Bader_charge_e": -0.6, "adatom's_Hirshfeld_moment_muB": 0.0, "change_in_the_work_function_eV": 0.39, "adatom's_rough_share_of_the_motion_along_the_path": 0.99, "atoms_around_the_adatom_A": "Cl 0.00 0.00 0.00; Mo 0.00 0.00 -2.39; N 1.53 -1.53 -2.17; N -1.53 1.53 -2.17; Mo 0.02 -3.03 -2.40; Mo -3.03 0.02 -2.40; Mo 3.03 -0.02 -2.40; Mo -0.02 3.03 -2.40"}, "other site 1": {"energy_over_the_lowest_site_eV": 0.004, "nearest_neighbours_A": "1 Mo at 2.62, 1 Mo at 2.75, 1 Mo at 2.77", "height_over_the_clean_slab's_outermost_atom_A": 1.57, "most_displaced_atom_of_the_slab": "Mo, by 0.10 Å", "adatom's_Bader_charge_e": -0.61, "adatom's_Hirshfeld_moment_muB": 0.0, "change_in_the_work_function_eV": 0.12, "atoms_around_the_adatom_A": "Cl 0.00 0.00 0.00; Mo 1.25 1.23 -1.94; Mo -1.65 1.20 -1.85; Mo 1.22 -1.67 -1.85; Mo -1.73 -1.75 -1.97; N -0.22 2.81 -1.63; N 2.83 -0.24 -1.63; N -3.25 -0.24 -1.61; N -0.23 -3.26 -1.61; Mo -0.22 -0.24 -3.68"}}, "clean_surface": {"work_function_eV": {"rev-vdW-DF2": 4.14, "r²SCAN+rVV10": 3.77, "RPBE": 3.64}, "top_layer's_d_band_centre_from_the_Fermi_level_eV": {"rev-vdW-DF2": {"Mo": -0.27}}, "largest_Hirshfeld_moment_of_an_atom_muB": {"rev-vdW-DF2": 0.0, "r²SCAN+rVV10": 0.51, "RPBE": 0.0}}, "free_atom": {"moment_muB": {"rev-vdW-DF2": 1.0, "r²SCAN+rVV10": 1.0, "RPBE": 1.0}}, "notes_on_the_results": {"doubts": ["The clean slab is magnetic in r²SCAN+rVV10 (up to 0.51 μB on an atom), but not in rev-vdW-DF2 and RPBE. That magnetism may be an error of the functional, which its values then carry."]}, "run_times": ["r²SCAN+rVV10 relaxation of a clean slab (96 atoms): 3,805 s on 16 vCPUs (AMD EPYC).", "rev-vdW-DF2 relaxation of a clean slab, 2 runs (96 atoms): 217 to 707 s each on 16 vCPUs (AMD EPYC).", "search for sites and paths on the learned potential PET-MAD-S v1.6.0 (97 atoms): 240 s on 8 vCPUs (AMD EPYC).", "rev-vdW-DF2 single points that steer the search in the DFT code, 3 runs (97 atoms): 423 to 558 s each on 16 vCPUs (AMD EPYC, AMD EPYC 9755, Intel Xeon Platinum 8488C).", "search for sites and paths on the learned potential PET-OMat-S v1.0.0, corrected to the DFT points so far, 4 runs (97 atoms): 212 to 517 s each on 8 vCPUs (AMD EPYC, Intel Xeon).", "rev-vdW-DF2 points that settle a minimum, and its search for lower states, in the DFT code, 3 runs (97 atoms): 517 to 1,564 s each on 16 vCPUs (Intel Xeon).", "rev-vdW-DF2 points that settle a saddle, and its search for lower states, in the DFT code, 2 runs (97 atoms): 913 to 1,599 s each on 16 vCPUs (Intel Xeon, Intel Xeon 6975P-C).", "rev-vdW-DF2 single point of a clean slab, with the search for lower states, in the DFT code (96 atoms): 525 s on 16 vCPUs (AMD EPYC).", "rev-vdW-DF2 states of a free atom in the DFT code (1 atoms): 149 s on 8 vCPUs (AMD EPYC).", "rev-vdW-DF2 single points for the adatom's vibrations in the DFT code, 3 runs (97 atoms): 280 to 1,177 s each on 16 vCPUs (AMD EPYC, Intel Xeon).", "r²SCAN+rVV10 single point of a clean slab, with the search for lower states, in the DFT code (96 atoms): 1,159 s on 16 vCPUs (AMD EPYC).", "r²SCAN+rVV10 states of a free atom in the DFT code (1 atoms): 708 s on 8 vCPUs (Intel Xeon).", "r²SCAN+rVV10 points that settle a minimum, and its search for lower states, in the DFT code, 3 runs (97 atoms): 953 to 2,603 s each on 32 vCPUs (AMD EPYC 9755).", "r²SCAN+rVV10 points that settle a saddle, and its search for lower states, in the DFT code, 2 runs (97 atoms): 1,237 to 1,360 s each on 32 vCPUs (AMD EPYC 9755).", "RPBE relaxation of a clean slab, 2 runs (96 atoms): 234 to 774 s each on 16 vCPUs (AMD EPYC).", "RPBE single point of a clean slab, with the search for lower states, in the DFT code (96 atoms): 645 s on 16 vCPUs (AMD EPYC).", "RPBE states of a free atom in the DFT code (1 atoms): 71 s on 8 vCPUs (Intel Xeon).", "RPBE points that settle a minimum, and its search for lower states, in the DFT code, 3 runs (97 atoms): 499 to 1,754 s each on 16 vCPUs (AMD EPYC, Intel Xeon).", "RPBE points that settle a saddle, and its search for lower states, in the DFT code, 2 runs (97 atoms): 677 to 817 s each on 16 vCPUs (Intel Xeon, Intel Xeon 6975P-C)."]}